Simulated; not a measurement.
{"material": "amorphous Hf₃₆Ta₂₉Al₁₈Zr₁₇ oxide", "nominal_atomic_percent": {"Al": 5.89, "Hf": 11.78, "O": 67.27, "Ta": 9.49, "Zr": 5.56}, "how_its_cells_were_made": "The learned potential PET-MAD-S 1.6 cooled 6 melts of about 102 atoms (starting temperature 4200 to 4500 K) at 91 to 99 K/ps, with its pressure corrected to DFT's, to 45% of their starting temperature, and then to 300 K in a few ps. VASP, in r²SCAN+rVV10 without spin, then relaxed each glass's atoms and volume at 0 K. Springs kept the hot anions from pairing. So fast a quench leaves more disorder than a real glass has, and the composition may really crystallise or unmix.", "cell": "Number 4 of 6. One cell's values scatter about the glass's.", "atoms_in_the_cell": {"Al": 6, "Hf": 12, "O": 65, "Ta": 8, "Zr": 6}, "structure": {"method": "A learned potential's quench, last relaxed in r²SCAN+rVV10 by our DFT code.", "cubic_cell_side_angstrom": 10.599, "positions_angstrom": {"Al": [[4.81, 1.67, 6.28], [3.39, 0.4, 4.04], [10.26, 1.84, 7.7], [4.29, 4.36, 6.85], [0.56, 7.85, 9.44], [10.5, 0.37, 5.41]], "Hf": [[8.83, 9.65, 7.97], [6.18, 5.93, 9.48], [1.25, 6.1, 3.11], [6.78, 2.47, 8.67], [1.21, 4.98, 8.15], [9.47, 5.72, 0.42], [4.31, 5.72, 1.74], [0.78, 0.92, 2.71], [6.49, 0.75, 3.14], [3.75, 7.36, 8.58], [1.62, 3.04, 5.46], [9.59, 3.64, 3.23]], "O": [[6.97, 9.32, 7.31], [7.31, 4.45, 8.82], [5.89, 4.88, 0.56], [2.37, 1.83, 3.91], [3.2, 5.51, 3.6], [2.29, 3.76, 9.27], [7.25, 9.85, 4.27], [10.59, 7.29, 0.36], [8.34, 4.25, 5.22], [0.15, 10.46, 1.02], [10.41, 5.84, 6.81], [2.92, 9.58, 0.56], [10.03, 4.97, 9.26], [2.56, 5.08, 6.55], [2.23, 9.96, 3.15], [7.6, 2.62, 3.24], [2.59, 7.91, 6.85], [10.02, 10.17, 3.81], [7.29, 7.21, 4.41], [4.69, 10.42, 2.98], [8.88, 8.53, 5.94], [1.19, 1.23, 6.62], [5.77, 10.14, 10.59], [3.32, 4.12, 1.15], [1.72, 7.02, 4.82], [7.72, 2.54, 0.08], [7.6, 0.61, 8.97], [5.92, 7.99, 9.18], [2.62, 7.2, 1.91], [3.97, 9.44, 8.39], [4.99, 2.8, 9.74], [10.12, 7.27, 4.0], [8.41, 8.06, 2.09], [5.02, 7.61, 6.46], [4.21, 6.53, 10.38], [10.07, 8.09, 8.09], [0.29, 3.42, 7.1], [4.97, 5.24, 5.42], [8.64, 2.69, 7.77], [10.46, 1.04, 9.3], [7.71, 10.6, 1.65], [1.84, 6.7, 9.0], [4.65, 5.57, 8.1], [8.63, 9.37, 10.05], [2.13, 1.59, 1.05], [1.4, 9.37, 9.0], [5.56, 2.04, 1.78], [5.31, 7.94, 1.7], [3.75, 0.2, 5.77], [7.48, 6.35, 7.23], [7.75, 6.73, 10.53], [5.87, 3.29, 6.83], [3.47, 2.82, 6.36], [0.9, 9.55, 5.89], [9.96, 2.16, 1.88], [5.62, 1.86, 4.71], [5.42, 1.0, 7.78], [0.69, 4.41, 4.25], [0.1, 4.96, 1.9], [10.53, 1.95, 4.47], [8.32, 4.61, 1.89], [5.73, 4.58, 2.96], [4.03, 8.04, 4.03], [2.72, 1.14, 9.17], [9.4, 0.51, 6.76]], "Ta": [[8.71, 8.66, 3.79], [3.65, 8.82, 2.16], [3.58, 6.75, 5.24], [1.62, 0.14, 10.34], [6.73, 3.46, 1.52], [3.28, 2.77, 10.45], [5.75, 9.96, 8.78], [6.89, 7.69, 6.13]], "Zr": [[8.91, 0.8, 0.25], [2.39, 10.1, 7.14], [0.2, 7.61, 6.01], [7.13, 8.6, 0.66], [8.8, 4.64, 7.28], [6.4, 3.84, 4.74]]}}, "density": {"method": "The volume that VASP's r²SCAN+rVV10 gave after the learned potential's quench.", "known_error": "It was 4% from the measured density (root mean square) in 45 oxide glasses and dense films.", "g_per_cm3": 7.45}, "thermal_conductivity": {"method": "Calculated by the harmonic theory of Allen and Feldman, in r²SCAN+rVV10 without spin, by our plane-wave PAW DFT code. That relaxed the cell's atoms again at its volume, to 0.003 eV/Å, and found its force constants by perturbation theory, at 500 eV and Γ. They were interpolated to 4×4×4 wavevectors, with the long-ranged forces of the Born charges. A mode's diffusivity sums its couplings to the others by the heat flux, and we gave that sum's delta function a Gaussian's standard deviation of 1.2 meV, which is four spacings of the lower half of the modes. The modes have Bose–Einstein statistics, and the structure is frozen at every temperature. Anharmonicity, the long free paths of sound waves, any electrons' heat and a film's interfaces are left out.", "known_error": "It usually reads low, and it failed its check on films. For about 55 bulk oxide glasses at room temperature, it gave a median 0.8 of the measured value, and 0.65 to 1.1 for eight in ten. About a quarter of those were measured as diffusivities, which we multiplied by our own heat capacities. For 19 oxide and nitride films the median was 0.8 too, but that range was 0.5 to 1.6, and it predicted the changes between one laboratory's films no better than assuming none. In–Zn and In–Ga–Zn oxides read 0.45 to 0.75, and no oxide of Hf or Zr could be checked. Other temperatures are nearly unchecked, and the cold values can be much lower still, as Si₃N₄'s was at 100 K.", "at_300_k_w_per_m_k": 0.826, "along_x_y_and_z_at_300_k_w_per_m_k": [0.838, 0.827, 0.813], "by_temperature_w_per_m_k": {"100 K": 0.376, "150 K": 0.536, "200 K": 0.661, "250 K": 0.756, "300 K": 0.826, "400 K": 0.917, "500 K": 0.968, "600 K": 1.0}}, "dielectric_response": {"method": "Perturbation theory in r²SCAN+rVV10 by our DFT code, on a shifted 2×2×2 mesh, with the ions' part from the harmonic modes at Γ. One soft mode can dominate that part in a cell.", "known_error": "These weren't themselves checked against measurements. In 356 oxide cells both constants were a median 2% above those of a method in VASP, whose static constant erred by about 25% against measured oxides. That one was 1.6 to 1.8 times too high for five of nine films with much La or Zr, and only 0.4 to 0.6 of the four highest measured constants, those of Nb₂O₅, SrTa₂O₆, LaLuO₃ and a bismuth borate.", "electronic_dielectric_constant": 4.26, "static_dielectric_constant": 21.8, "mean_born_charges_e": {"Al": 3.02, "Hf": 5.11, "O": -2.43, "Ta": 5.95, "Zr": 5.15}}, "run_times": ["r²SCAN+rVV10 relaxation, perturbation theory with a field and Allen–Feldman sums in our DFT code (97 atoms): 620 s on 16 vCPUs (AMD EPYC)."]}